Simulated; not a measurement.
{"series": "The resistance that guests add to the Σ3 (112)[1-10] symmetric tilt boundary of RuAl (CsCl type)", "what_changes": "the guest", "about": "These values are gathered from the members' own records, and the series may have further members that aren't given here. A pair of members is compared in the methods that have both. The methods disagree on it if two put it in opposite orders, each by more than any stated margin, and it's otherwise too close to tell if one is within that margin. Signs are counted likewise. A percentage is null where the mean size is within the margin. Agreement between methods doesn't show that they're right.", "quantities": [{"quantity": "the added specific resistance at 1.15 guests per nm², in fΩ m²", "methods_and_checks": [{"for": ["Ag in place of Al", "Ag in place of Ru", "Al in place of Ru", "B as an interstitial", "C as an interstitial", "Cl in place of Al", "Cl in place of Ru", "Cu in place of Al", "Cu in place of Ru", "F as an interstitial", "H as an interstitial", "Mg in place of Al", "Mg in place of Ru", "Mo in place of Al", "Mo in place of Ru", "N as an interstitial", "Ni in place of Al", "Ni in place of Ru", "O as an interstitial", "P in place of Al", "P in place of Ru", "Ru in place of Al", "S in place of Al", "S in place of Ru", "Si in place of Al", "Si in place of Ru", "Sn in place of Al", "Sn in place of Ru", "Ta in place of Al", "Ta in place of Ru", "Ti in place of Al", "Ti in place of Ru", "W in place of Al", "W in place of Ru", "Zn in place of Al", "Zn in place of Ru"], "about": "Landauer transmission from plane-wave DFT, in r²SCAN, PBEsol and LAK (the meta-GGA of Lebeda, Aschebrock and Kümmel), across one flat, ordered boundary that r²SCAN relaxed from potentials' proposals. The resistance leaves out the perfect crystals' ballistic one. We found no usable measurement of what a known amount of an impurity adds to a boundary's resistance. On elemental metals' clean boundaries this method missed its lab check, as in earlier studies, since real polycrystals resisted up to several times as much. The guests are an ordered array, relaxed from the lowest site that a dilute search found."}, {"for": ["Co in place of Al", "Co in place of Ru", "Mn in place of Al", "Mn in place of Ru"], "about": "The resistance leaves out the perfect crystals' ballistic one. We found no usable measurement of what a known amount of an impurity adds to a boundary's resistance. On elemental metals' clean boundaries this method missed its lab check, as in earlier studies, since real polycrystals resisted up to several times as much. The guests are an ordered array, relaxed from the lowest site that a dilute search found."}], "members": [{"member": "Ag in place of Al", "note": "The clean boundary has 0.655 fΩ m² in r²SCAN. The dilute search set a lower form aside, since the host changed in it or the guest left. In r²SCAN and PBEsol and LAK this cell or the clean one lacks the second, refined self-consistent run, so their difference is less sure.", "r²SCAN": 0.085, "PBEsol": 0.079, "LAK": 0.095}, {"member": "Ag in place of Ru", "note": "The clean boundary has 0.655 fΩ m² in r²SCAN. In r²SCAN the guest hardly binds to this boundary, if at all, so it wouldn't gather there. Its site lies 0.0 Å from the plane. In r²SCAN and PBEsol and LAK this cell or the clean one lacks the second, refined self-consistent run, so their difference is less sure.", "r²SCAN": 0.036, "PBEsol": 0.04, "LAK": 0.034}, {"member": "Al in place of Ru", "note": "The clean boundary has 0.655 fΩ m² in r²SCAN. In r²SCAN and PBEsol and LAK this cell or the clean one lacks the second, refined self-consistent run, so their difference is less sure.", "r²SCAN": 0.226, "PBEsol": 0.224, "LAK": 0.227}, {"member": "B as an interstitial", "note": "The clean boundary has 0.655 fΩ m² in r²SCAN. In r²SCAN and PBEsol and LAK this cell or the clean one lacks the second, refined self-consistent run, so their difference is less sure.", "r²SCAN": 0.03, "PBEsol": 0.036, "LAK": 0.023}, {"member": "C as an interstitial", "note": "The clean boundary has 0.655 fΩ m² in r²SCAN.", "r²SCAN": 0.065, "PBEsol": 0.066, "LAK": 0.061}, {"member": "Cl in place of Al", "note": "The clean boundary has 0.655 fΩ m² in r²SCAN. In r²SCAN and PBEsol and LAK this cell or the clean one lacks the second, refined self-consistent run, so their difference is less sure.", "r²SCAN": 0.115, "PBEsol": 0.107, "LAK": 0.123}, {"member": "Cl in place of Ru", "note": "The clean boundary has 0.655 fΩ m² in r²SCAN. In r²SCAN and PBEsol and LAK this cell or the clean one lacks the second, refined self-consistent run, so their difference is less sure.", "r²SCAN": 0.35, "PBEsol": 0.316, "LAK": 0.384}, {"member": "Co in place of Al", "r²SCAN": 0.116, "PBEsol": 0.176, "LDA": 0.195}, {"member": "Co in place of Ru", "r²SCAN": 0.151, "PBEsol": 0.06, "LDA": 0.052}, {"member": "Cu in place of Al", "note": "The clean boundary has 0.655 fΩ m² in r²SCAN. The dilute search set a lower form aside, since the host changed in it or the guest left. In r²SCAN and PBEsol and LAK this cell or the clean one lacks the second, refined self-consistent run, so their difference is less sure.", "r²SCAN": 0.07, "PBEsol": 0.063, "LAK": 0.08}, {"member": "Cu in place of Ru", "note": "The clean boundary has 0.655 fΩ m² in r²SCAN. In r²SCAN and PBEsol and LAK this cell or the clean one lacks the second, refined self-consistent run, so their difference is less sure.", "r²SCAN": 0.127, "PBEsol": 0.127, "LAK": 0.124}, {"member": "F as an interstitial", "note": "The clean boundary has 0.655 fΩ m² in r²SCAN. In r²SCAN and PBEsol and LAK this cell or the clean one lacks the second, refined self-consistent run, so their difference is less sure.", "r²SCAN": 0.128, "PBEsol": 0.118, "LAK": 0.139}, {"member": "H as an interstitial", "note": "The clean boundary has 0.655 fΩ m² in r²SCAN.", "r²SCAN": -0.019, "PBEsol": -0.017, "LAK": -0.025}, {"member": "Mg in place of Al", "note": "The clean boundary has 0.655 fΩ m² in r²SCAN. In r²SCAN and PBEsol and LAK this cell or the clean one lacks the second, refined self-consistent run, so their difference is less sure.", "r²SCAN": 0.022, "PBEsol": 0.021, "LAK": 0.024}, {"member": "Mg in place of Ru", "note": "The clean boundary has 0.655 fΩ m² in r²SCAN. In r²SCAN and PBEsol and LAK this cell or the clean one lacks the second, refined self-consistent run, so their difference is less sure.", "r²SCAN": 0.239, "PBEsol": 0.232, "LAK": 0.245}, {"member": "Mn in place of Al", "r²SCAN": 0.11, "PBEsol": 0.117, "LDA": 0.128}, {"member": "Mn in place of Ru", "r²SCAN": 0.176, "PBEsol": 0.134, "LDA": 0.13}, {"member": "Mo in place of Al", "note": "The clean boundary has 0.655 fΩ m² in r²SCAN. In r²SCAN and PBEsol and LAK this cell or the clean one lacks the second, refined self-consistent run, so their difference is less sure.", "r²SCAN": 0.062, "PBEsol": 0.069, "LAK": 0.056}, {"member": "Mo in place of Ru", "note": "The clean boundary has 0.655 fΩ m² in r²SCAN. In r²SCAN and PBEsol and LAK this cell or the clean one lacks the second, refined self-consistent run, so their difference is less sure.", "r²SCAN": 0.152, "PBEsol": 0.15, "LAK": 0.152}, {"member": "N as an interstitial", "note": "The clean boundary has 0.655 fΩ m² in r²SCAN.", "r²SCAN": 0.1, "PBEsol": 0.096, "LAK": 0.101}, {"member": "Ni in place of Al", "note": "The clean boundary has 0.655 fΩ m² in r²SCAN. The dilute search set a lower form aside, since the host changed in it or the guest left. In r²SCAN and PBEsol and LAK this cell or the clean one lacks the second, refined self-consistent run, so their difference is less sure.", "r²SCAN": 0.121, "PBEsol": 0.112, "LAK": 0.132}, {"member": "Ni in place of Ru", "note": "The clean boundary has 0.655 fΩ m² in r²SCAN. In r²SCAN the guest hardly binds to this boundary, if at all, so it wouldn't gather there. Its site lies 1.3 Å from the plane. In r²SCAN and PBEsol and LAK this cell or the clean one lacks the second, refined self-consistent run, so their difference is less sure.", "r²SCAN": 0.071, "PBEsol": 0.073, "LAK": 0.066}, {"member": "O as an interstitial", "note": "The clean boundary has 0.655 fΩ m² in r²SCAN.", "r²SCAN": 0.118, "PBEsol": 0.1, "LAK": 0.131}, {"member": "P in place of Al", "note": "The clean boundary has 0.655 fΩ m² in r²SCAN. In r²SCAN the guest hardly binds to this boundary, if at all, so it wouldn't gather there. Its site lies 1.4 Å from the plane. In r²SCAN and PBEsol and LAK this cell or the clean one lacks the second, refined self-consistent run, so their difference is less sure.", "r²SCAN": 0.002, "PBEsol": 0.001, "LAK": 0.002}, {"member": "P in place of Ru", "note": "The clean boundary has 0.655 fΩ m² in r²SCAN. In r²SCAN and PBEsol and LAK this cell or the clean one lacks the second, refined self-consistent run, so their difference is less sure.", "r²SCAN": 0.348, "PBEsol": 0.319, "LAK": 0.381}, {"member": "Ru in place of Al", "note": "The clean boundary has 0.655 fΩ m² in r²SCAN. In r²SCAN and PBEsol and LAK this cell or the clean one lacks the second, refined self-consistent run, so their difference is less sure.", "r²SCAN": 0.176, "PBEsol": 0.171, "LAK": 0.183}, {"member": "S in place of Al", "note": "The clean boundary has 0.655 fΩ m² in r²SCAN. In r²SCAN and PBEsol and LAK this cell or the clean one lacks the second, refined self-consistent run, so their difference is less sure.", "r²SCAN": 0.026, "PBEsol": 0.025, "LAK": 0.026}, {"member": "S in place of Ru", "note": "The clean boundary has 0.655 fΩ m² in r²SCAN. In r²SCAN and PBEsol and LAK this cell or the clean one lacks the second, refined self-consistent run, so their difference is less sure.", "r²SCAN": 0.263, "PBEsol": 0.248, "LAK": 0.278}, {"member": "Si in place of Al", "note": "The clean boundary has 0.655 fΩ m² in r²SCAN. In r²SCAN the guest hardly binds to this boundary, if at all, so it wouldn't gather there. Its site lies 2.5 Å from the plane, inside a grain. In r²SCAN and PBEsol and LAK this cell or the clean one lacks the second, refined self-consistent run, so their difference is less sure.", "r²SCAN": 0.011, "PBEsol": 0.01, "LAK": 0.01}, {"member": "Si in place of Ru", "note": "The clean boundary has 0.655 fΩ m² in r²SCAN. In r²SCAN and PBEsol and LAK this cell or the clean one lacks the second, refined self-consistent run, so their difference is less sure.", "r²SCAN": 0.231, "PBEsol": 0.231, "LAK": 0.228}, {"member": "Sn in place of Al", "note": "The clean boundary has 0.655 fΩ m² in r²SCAN. In r²SCAN and PBEsol and LAK this cell or the clean one lacks the second, refined self-consistent run, so their difference is less sure.", "r²SCAN": -0.017, "PBEsol": -0.014, "LAK": -0.023}, {"member": "Sn in place of Ru", "note": "The clean boundary has 0.655 fΩ m² in r²SCAN. In r²SCAN and PBEsol and LAK this cell or the clean one lacks the second, refined self-consistent run, so their difference is less sure.", "r²SCAN": 0.233, "PBEsol": 0.233, "LAK": 0.231}, {"member": "Ta in place of Al", "note": "The clean boundary has 0.655 fΩ m² in r²SCAN. In r²SCAN and PBEsol and LAK this cell or the clean one lacks the second, refined self-consistent run, so their difference is less sure.", "r²SCAN": 0.034, "PBEsol": 0.04, "LAK": 0.027}, {"member": "Ta in place of Ru", "note": "The clean boundary has 0.655 fΩ m² in r²SCAN. In r²SCAN and PBEsol and LAK this cell or the clean one lacks the second, refined self-consistent run, so their difference is less sure.", "r²SCAN": 0.221, "PBEsol": 0.221, "LAK": 0.226}, {"member": "Ti in place of Al", "note": "The clean boundary has 0.655 fΩ m² in r²SCAN. In r²SCAN and PBEsol and LAK this cell or the clean one lacks the second, refined self-consistent run, so their difference is less sure.", "r²SCAN": 0.015, "PBEsol": 0.018, "LAK": 0.01}, {"member": "Ti in place of Ru", "note": "The clean boundary has 0.655 fΩ m² in r²SCAN. In r²SCAN and PBEsol and LAK this cell or the clean one lacks the second, refined self-consistent run, so their difference is less sure.", "r²SCAN": 0.229, "PBEsol": 0.225, "LAK": 0.237}, {"member": "W in place of Al", "note": "The clean boundary has 0.655 fΩ m² in r²SCAN. In r²SCAN and PBEsol and LAK this cell or the clean one lacks the second, refined self-consistent run, so their difference is less sure.", "r²SCAN": 0.053, "PBEsol": 0.06, "LAK": 0.045}, {"member": "W in place of Ru", "note": "The clean boundary has 0.655 fΩ m² in r²SCAN. In r²SCAN and PBEsol and LAK this cell or the clean one lacks the second, refined self-consistent run, so their difference is less sure.", "r²SCAN": 0.175, "PBEsol": 0.173, "LAK": 0.177}, {"member": "Zn in place of Al", "note": "The clean boundary has 0.655 fΩ m² in r²SCAN. In r²SCAN and PBEsol and LAK this cell or the clean one lacks the second, refined self-consistent run, so their difference is less sure.", "r²SCAN": 0.021, "PBEsol": 0.018, "LAK": 0.025}, {"member": "Zn in place of Ru", "note": "The clean boundary has 0.655 fΩ m² in r²SCAN. In r²SCAN and PBEsol and LAK this cell or the clean one lacks the second, refined self-consistent run, so their difference is less sure.", "r²SCAN": 0.176, "PBEsol": 0.175, "LAK": 0.176}], "agreement": {"margin": 0.02, "PBEsol against r²SCAN": {"on_each_member's_sign": {"agree": 34, "disagree": 0, "too_close_to_tell": 6}, "on_each_pair's_order": {"agree": 653, "disagree": 10, "too_close_to_tell": 117}, "mean_difference": -0.00487, "mean_absolute_difference_as_percent_of_the_mean_size": 8.4, "mean_absolute_difference_in_changes_between_members_as_percent_of_their_mean_size": 15.7}, "LAK against r²SCAN": {"on_each_member's_sign": {"agree": 31, "disagree": 0, "too_close_to_tell": 5}, "on_each_pair's_order": {"agree": 547, "disagree": 0, "too_close_to_tell": 83}, "mean_difference": 0.00322, "mean_absolute_difference_as_percent_of_the_mean_size": 5.6, "mean_absolute_difference_in_changes_between_members_as_percent_of_their_mean_size": 8.9}, "LDA against r²SCAN": {"on_each_member's_sign": {"agree": 4, "disagree": 0}, "on_each_pair's_order": {"agree": 1, "disagree": 3, "too_close_to_tell": 2}, "mean_difference": -0.012, "mean_absolute_difference_as_percent_of_the_mean_size": 43.8, "mean_absolute_difference_in_changes_between_members_as_percent_of_their_mean_size": 256.7}}}, {"quantity": "the added specific resistance at 2.29 guests per nm², in fΩ m²", "methods_and_checks": [{"for": ["Ag in place of Al", "Ag in place of Ru", "Al in place of Ru", "B as an interstitial", "C as an interstitial", "Cl in place of Al", "Cl in place of Ru", "Cu in place of Al", "Cu in place of Ru", "F as an interstitial", "H as an interstitial", "Mg in place of Al", "Mg in place of Ru", "Mo in place of Al", "Mo in place of Ru", "N as an interstitial", "Ni in place of Al", "Ni in place of Ru", "O as an interstitial", "P in place of Al", "P in place of Ru", "Ru in place of Al", "S in place of Al", "S in place of Ru", "Si in place of Al", "Si in place of Ru", "Sn in place of Al", "Sn in place of Ru", "Ta in place of Al", "Ta in place of Ru", "Ti in place of Al", "Ti in place of Ru", "W in place of Al", "W in place of Ru", "Zn in place of Al", "Zn in place of Ru"], "about": "Landauer transmission from plane-wave DFT, in r²SCAN, PBEsol and LAK (the meta-GGA of Lebeda, Aschebrock and Kümmel), across one flat, ordered boundary that r²SCAN relaxed from potentials' proposals. The resistance leaves out the perfect crystals' ballistic one. We found no usable measurement of what a known amount of an impurity adds to a boundary's resistance. On elemental metals' clean boundaries this method missed its lab check, as in earlier studies, since real polycrystals resisted up to several times as much. The guests are an ordered array, relaxed from the lowest site that a dilute search found."}, {"for": ["Co in place of Al", "Co in place of Ru", "Mn in place of Al", "Mn in place of Ru"], "about": "The resistance leaves out the perfect crystals' ballistic one. We found no usable measurement of what a known amount of an impurity adds to a boundary's resistance. On elemental metals' clean boundaries this method missed its lab check, as in earlier studies, since real polycrystals resisted up to several times as much. The guests are an ordered array, relaxed from the lowest site that a dilute search found."}], "members": [{"member": "Ag in place of Al", "note": "The clean boundary has 0.655 fΩ m² in r²SCAN. The dilute search set a lower form aside, since the host changed in it or the guest left. In r²SCAN and PBEsol and LAK this cell or the clean one lacks the second, refined self-consistent run, so their difference is less sure.", "r²SCAN": 0.209, "PBEsol": 0.195, "LAK": 0.233}, {"member": "Ag in place of Ru", "note": "The clean boundary has 0.655 fΩ m² in r²SCAN. In r²SCAN the guest hardly binds to this boundary, if at all, so it wouldn't gather there. Its site lies 0.0 Å from the plane. In r²SCAN and PBEsol and LAK this cell or the clean one lacks the second, refined self-consistent run, so their difference is less sure.", "r²SCAN": 0.148, "PBEsol": 0.143, "LAK": 0.156}, {"member": "Al in place of Ru", "note": "The clean boundary has 0.655 fΩ m² in r²SCAN. From its start at the searched site the grains slid by 0.4 Å, and neighbours' distances changed by up to 0.2 Å. So the boundary has changed its form, and the added resistance includes that. In r²SCAN and PBEsol and LAK this cell or the clean one lacks the second, refined self-consistent run, so their difference is less sure.", "r²SCAN": 0.512, "PBEsol": 0.514, "LAK": 0.508}, {"member": "B as an interstitial", "note": "The clean boundary has 0.655 fΩ m² in r²SCAN. In r²SCAN and PBEsol and LAK this cell or the clean one lacks the second, refined self-consistent run, so their difference is less sure.", "r²SCAN": 0.131, "PBEsol": 0.149, "LAK": 0.114}, {"member": "C as an interstitial", "note": "The clean boundary has 0.655 fΩ m² in r²SCAN.", "r²SCAN": 0.189, "PBEsol": 0.197, "LAK": 0.179}, {"member": "Cl in place of Al", "note": "The clean boundary has 0.655 fΩ m² in r²SCAN. In r²SCAN and PBEsol and LAK this cell or the clean one lacks the second, refined self-consistent run, so their difference is less sure.", "r²SCAN": 0.338, "PBEsol": 0.317, "LAK": 0.36}, {"member": "Cl in place of Ru", "note": "The clean boundary has 0.655 fΩ m² in r²SCAN. In r²SCAN and PBEsol and LAK this cell or the clean one lacks the second, refined self-consistent run, so their difference is less sure.", "r²SCAN": 0.79, "PBEsol": 0.692, "LAK": 0.897}, {"member": "Co in place of Al", "r²SCAN": 0.275, "PBEsol": 0.433, "LDA": 0.474}, {"member": "Co in place of Ru", "r²SCAN": 0.262, "PBEsol": 0.153, "LDA": 0.14}, {"member": "Cu in place of Al", "note": "The clean boundary has 0.655 fΩ m² in r²SCAN. The dilute search set a lower form aside, since the host changed in it or the guest left. In r²SCAN and PBEsol and LAK this cell or the clean one lacks the second, refined self-consistent run, so their difference is less sure.", "r²SCAN": 0.151, "PBEsol": 0.141, "LAK": 0.169}, {"member": "Cu in place of Ru", "note": "The clean boundary has 0.655 fΩ m² in r²SCAN. In r²SCAN and PBEsol and LAK this cell or the clean one lacks the second, refined self-consistent run, so their difference is less sure.", "r²SCAN": 0.301, "PBEsol": 0.311, "LAK": 0.292}, {"member": "F as an interstitial", "note": "The clean boundary has 0.655 fΩ m² in r²SCAN. In r²SCAN and PBEsol and LAK this cell or the clean one lacks the second, refined self-consistent run, so their difference is less sure.", "r²SCAN": 0.304, "PBEsol": 0.275, "LAK": 0.332}, {"member": "H as an interstitial", "note": "The clean boundary has 0.655 fΩ m² in r²SCAN.", "r²SCAN": -0.027, "PBEsol": -0.02, "LAK": -0.039}, {"member": "Mg in place of Al", "note": "The clean boundary has 0.655 fΩ m² in r²SCAN. In r²SCAN and PBEsol and LAK this cell or the clean one lacks the second, refined self-consistent run, so their difference is less sure.", "r²SCAN": 0.044, "PBEsol": 0.045, "LAK": 0.049}, {"member": "Mg in place of Ru", "note": "The clean boundary has 0.655 fΩ m² in r²SCAN. From its start at the searched site the grains slid by 0.4 Å, and neighbours' distances changed by up to 0.2 Å. So the boundary has changed its form, and the added resistance includes that. In r²SCAN and PBEsol and LAK this cell or the clean one lacks the second, refined self-consistent run, so their difference is less sure.", "r²SCAN": 0.527, "PBEsol": 0.523, "LAK": 0.532}, {"member": "Mn in place of Al", "r²SCAN": 0.252, "PBEsol": 0.29, "LDA": 0.317}, {"member": "Mn in place of Ru", "r²SCAN": 0.337, "PBEsol": 0.291, "LDA": 0.285}, {"member": "Mo in place of Al", "note": "The clean boundary has 0.655 fΩ m² in r²SCAN. In r²SCAN and PBEsol and LAK this cell or the clean one lacks the second, refined self-consistent run, so their difference is less sure.", "r²SCAN": 0.165, "PBEsol": 0.168, "LAK": 0.158}, {"member": "Mo in place of Ru", "note": "The clean boundary has 0.655 fΩ m² in r²SCAN. In r²SCAN and PBEsol and LAK this cell or the clean one lacks the second, refined self-consistent run, so their difference is less sure.", "r²SCAN": 0.322, "PBEsol": 0.321, "LAK": 0.319}, {"member": "N as an interstitial", "note": "The clean boundary has 0.655 fΩ m² in r²SCAN.", "r²SCAN": 0.288, "PBEsol": 0.281, "LAK": 0.295}, {"member": "Ni in place of Al", "note": "The clean boundary has 0.655 fΩ m² in r²SCAN. The dilute search set a lower form aside, since the host changed in it or the guest left. In r²SCAN and PBEsol and LAK this cell or the clean one lacks the second, refined self-consistent run, so their difference is less sure.", "r²SCAN": 0.264, "PBEsol": 0.248, "LAK": 0.284}, {"member": "Ni in place of Ru", "note": "The clean boundary has 0.655 fΩ m² in r²SCAN. In r²SCAN the guest hardly binds to this boundary, if at all, so it wouldn't gather there. Its site lies 1.3 Å from the plane. In r²SCAN and PBEsol and LAK this cell or the clean one lacks the second, refined self-consistent run, so their difference is less sure.", "r²SCAN": 0.198, "PBEsol": 0.21, "LAK": 0.184}, {"member": "O as an interstitial", "note": "The clean boundary has 0.655 fΩ m² in r²SCAN.", "r²SCAN": 0.302, "PBEsol": 0.254, "LAK": 0.352}, {"member": "P in place of Al", "note": "The clean boundary has 0.655 fΩ m² in r²SCAN. In r²SCAN the guest hardly binds to this boundary, if at all, so it wouldn't gather there. Its site lies 1.4 Å from the plane. In r²SCAN and PBEsol and LAK this cell or the clean one lacks the second, refined self-consistent run, so their difference is less sure.", "r²SCAN": 0.06, "PBEsol": 0.063, "LAK": 0.055}, {"member": "P in place of Ru", "note": "The clean boundary has 0.655 fΩ m² in r²SCAN. From its start at the searched site the grains slid by 0.1 Å, and neighbours' distances changed by up to 0.8 Å. So the boundary has changed its form, and the added resistance includes that. In r²SCAN and PBEsol and LAK this cell or the clean one lacks the second, refined self-consistent run, so their difference is less sure.", "r²SCAN": 0.642, "PBEsol": 0.631, "LAK": 0.659}, {"member": "Ru in place of Al", "note": "The clean boundary has 0.655 fΩ m² in r²SCAN. In r²SCAN and PBEsol and LAK this cell or the clean one lacks the second, refined self-consistent run, so their difference is less sure.", "r²SCAN": 0.479, "PBEsol": 0.455, "LAK": 0.504}, {"member": "S in place of Al", "note": "The clean boundary has 0.655 fΩ m² in r²SCAN. In r²SCAN and PBEsol and LAK this cell or the clean one lacks the second, refined self-consistent run, so their difference is less sure.", "r²SCAN": 0.152, "PBEsol": 0.149, "LAK": 0.154}, {"member": "S in place of Ru", "note": "The clean boundary has 0.655 fΩ m² in r²SCAN. In r²SCAN and PBEsol and LAK this cell or the clean one lacks the second, refined self-consistent run, so their difference is less sure.", "r²SCAN": 0.589, "PBEsol": 0.553, "LAK": 0.623}, {"member": "Si in place of Al", "note": "The clean boundary has 0.655 fΩ m² in r²SCAN. In r²SCAN the guest hardly binds to this boundary, if at all, so it wouldn't gather there. Its site lies 2.5 Å from the plane, inside a grain. In r²SCAN and PBEsol and LAK this cell or the clean one lacks the second, refined self-consistent run, so their difference is less sure.", "r²SCAN": 0.017, "PBEsol": 0.021, "LAK": 0.015}, {"member": "Si in place of Ru", "note": "The clean boundary has 0.655 fΩ m² in r²SCAN. In r²SCAN and PBEsol and LAK this cell or the clean one lacks the second, refined self-consistent run, so their difference is less sure.", "r²SCAN": 0.55, "PBEsol": 0.549, "LAK": 0.549}, {"member": "Sn in place of Al", "note": "The clean boundary has 0.655 fΩ m² in r²SCAN. In r²SCAN and PBEsol and LAK this cell or the clean one lacks the second, refined self-consistent run, so their difference is less sure.", "r²SCAN": -0.028, "PBEsol": -0.016, "LAK": -0.043}, {"member": "Sn in place of Ru", "note": "The clean boundary has 0.655 fΩ m² in r²SCAN. In r²SCAN and PBEsol and LAK this cell or the clean one lacks the second, refined self-consistent run, so their difference is less sure.", "r²SCAN": 0.588, "PBEsol": 0.59, "LAK": 0.581}, {"member": "Ta in place of Al", "note": "The clean boundary has 0.655 fΩ m² in r²SCAN. In r²SCAN and PBEsol and LAK this cell or the clean one lacks the second, refined self-consistent run, so their difference is less sure.", "r²SCAN": 0.079, "PBEsol": 0.086, "LAK": 0.065}, {"member": "Ta in place of Ru", "note": "The clean boundary has 0.655 fΩ m² in r²SCAN. From its start at the searched site the grains slid by 0.4 Å, and neighbours' distances changed by up to 0.3 Å. So the boundary has changed its form, and the added resistance includes that. In r²SCAN and PBEsol and LAK this cell or the clean one lacks the second, refined self-consistent run, so their difference is less sure.", "r²SCAN": 0.422, "PBEsol": 0.438, "LAK": 0.414}, {"member": "Ti in place of Al", "note": "The clean boundary has 0.655 fΩ m² in r²SCAN. In r²SCAN and PBEsol and LAK this cell or the clean one lacks the second, refined self-consistent run, so their difference is less sure.", "r²SCAN": 0.019, "PBEsol": 0.026, "LAK": 0.013}, {"member": "Ti in place of Ru", "note": "The clean boundary has 0.655 fΩ m² in r²SCAN. From its start at the searched site the grains slid by 0.4 Å, and neighbours' distances changed by up to 0.3 Å. So the boundary has changed its form, and the added resistance includes that. In r²SCAN and PBEsol and LAK this cell or the clean one lacks the second, refined self-consistent run, so their difference is less sure.", "r²SCAN": 0.46, "PBEsol": 0.462, "LAK": 0.463}, {"member": "W in place of Al", "note": "The clean boundary has 0.655 fΩ m² in r²SCAN. In r²SCAN and PBEsol and LAK this cell or the clean one lacks the second, refined self-consistent run, so their difference is less sure.", "r²SCAN": 0.149, "PBEsol": 0.155, "LAK": 0.137}, {"member": "W in place of Ru", "note": "The clean boundary has 0.655 fΩ m² in r²SCAN. In r²SCAN and PBEsol and LAK this cell or the clean one lacks the second, refined self-consistent run, so their difference is less sure.", "r²SCAN": 0.345, "PBEsol": 0.351, "LAK": 0.339}, {"member": "Zn in place of Al", "note": "The clean boundary has 0.655 fΩ m² in r²SCAN. In r²SCAN and PBEsol and LAK this cell or the clean one lacks the second, refined self-consistent run, so their difference is less sure.", "r²SCAN": 0.039, "PBEsol": 0.037, "LAK": 0.046}, {"member": "Zn in place of Ru", "note": "The clean boundary has 0.655 fΩ m² in r²SCAN. In r²SCAN and PBEsol and LAK this cell or the clean one lacks the second, refined self-consistent run, so their difference is less sure.", "r²SCAN": 0.41, "PBEsol": 0.416, "LAK": 0.403}], "agreement": {"margin": 0.02, "PBEsol against r²SCAN": {"on_each_member's_sign": {"agree": 36, "disagree": 0, "too_close_to_tell": 4}, "on_each_pair's_order": {"agree": 701, "disagree": 11, "too_close_to_tell": 68}, "mean_difference": -0.00393, "mean_absolute_difference_as_percent_of_the_mean_size": 7.2, "mean_absolute_difference_in_changes_between_members_as_percent_of_their_mean_size": 14.8}, "LAK against r²SCAN": {"on_each_member's_sign": {"agree": 34, "disagree": 0, "too_close_to_tell": 2}, "on_each_pair's_order": {"agree": 581, "disagree": 0, "too_close_to_tell": 49}, "mean_difference": 0.00619, "mean_absolute_difference_as_percent_of_the_mean_size": 5.3, "mean_absolute_difference_in_changes_between_members_as_percent_of_their_mean_size": 9.3}, "LDA against r²SCAN": {"on_each_member's_sign": {"agree": 4, "disagree": 0}, "on_each_pair's_order": {"agree": 2, "disagree": 2, "too_close_to_tell": 2}, "mean_difference": 0.0225, "mean_absolute_difference_as_percent_of_the_mean_size": 38.9, "mean_absolute_difference_in_changes_between_members_as_percent_of_their_mean_size": 403.0}}}, {"quantity": "the added specific resistance at 4.59 guests per nm², in fΩ m²", "methods_and_checks": [{"for": ["Ag in place of Al", "Ag in place of Ru", "Al in place of Ru", "B as an interstitial", "C as an interstitial", "Cl in place of Al", "Cl in place of Ru", "Cu in place of Al", "Cu in place of Ru", "F as an interstitial", "H as an interstitial", "Mg in place of Al", "Mg in place of Ru", "Mo in place of Al", "Mo in place of Ru", "N as an interstitial", "Ni in place of Al", "Ni in place of Ru", "O as an interstitial", "P in place of Al", "P in place of Ru", "Ru in place of Al", "S in place of Al", "S in place of Ru", "Si in place of Al", "Si in place of Ru", "Sn in place of Al", "Sn in place of Ru", "Ta in place of Al", "Ta in place of Ru", "Ti in place of Al", "Ti in place of Ru", "W in place of Al", "W in place of Ru", "Zn in place of Al", "Zn in place of Ru"], "about": "Landauer transmission from plane-wave DFT, in r²SCAN, PBEsol and LAK (the meta-GGA of Lebeda, Aschebrock and Kümmel), across one flat, ordered boundary that r²SCAN relaxed from potentials' proposals. The resistance leaves out the perfect crystals' ballistic one. We found no usable measurement of what a known amount of an impurity adds to a boundary's resistance. On elemental metals' clean boundaries this method missed its lab check, as in earlier studies, since real polycrystals resisted up to several times as much. The guests are an ordered array, relaxed from the lowest site that a dilute search found."}, {"for": ["Co in place of Al", "Co in place of Ru", "Mn in place of Al", "Mn in place of Ru"], "about": "The resistance leaves out the perfect crystals' ballistic one. We found no usable measurement of what a known amount of an impurity adds to a boundary's resistance. On elemental metals' clean boundaries this method missed its lab check, as in earlier studies, since real polycrystals resisted up to several times as much. The guests are an ordered array, relaxed from the lowest site that a dilute search found."}], "members": [{"member": "Ag in place of Al", "note": "The clean boundary has 0.655 fΩ m² in r²SCAN. The dilute search set a lower form aside, since the host changed in it or the guest left. From its start at the searched site the grains slid by 0.9 Å, and neighbours' distances changed by up to 0.7 Å. So the boundary has changed its form, and the added resistance includes that. In r²SCAN and PBEsol and LAK this cell or the clean one lacks the second, refined self-consistent run, so their difference is less sure.", "r²SCAN": 0.591, "PBEsol": 0.554, "LAK": 0.62}, {"member": "Ag in place of Ru", "note": "The clean boundary has 0.655 fΩ m² in r²SCAN. In r²SCAN the guest hardly binds to this boundary, if at all, so it wouldn't gather there. Its site lies 0.0 Å from the plane. In r²SCAN and PBEsol and LAK this cell or the clean one lacks the second, refined self-consistent run, so their difference is less sure.", "r²SCAN": 0.289, "PBEsol": 0.254, "LAK": 0.315}, {"member": "Al in place of Ru", "note": "The clean boundary has 0.655 fΩ m² in r²SCAN. From its start at the searched site the grains slid by 0.9 Å, and neighbours' distances changed by up to 0.5 Å. So the boundary has changed its form, and the added resistance includes that. In r²SCAN and PBEsol and LAK this cell or the clean one lacks the second, refined self-consistent run, so their difference is less sure.", "r²SCAN": 1.26, "PBEsol": 1.3, "LAK": 1.22}, {"member": "B as an interstitial", "note": "The clean boundary has 0.655 fΩ m² in r²SCAN. In r²SCAN and PBEsol and LAK this cell or the clean one lacks the second, refined self-consistent run, so their difference is less sure.", "r²SCAN": 0.861, "PBEsol": 0.854, "LAK": 0.871}, {"member": "C as an interstitial", "note": "The clean boundary has 0.655 fΩ m² in r²SCAN.", "r²SCAN": 1.29, "PBEsol": 1.22, "LAK": 1.35}, {"member": "Cl in place of Al", "note": "The clean boundary has 0.655 fΩ m² in r²SCAN. In r²SCAN and PBEsol and LAK this cell or the clean one lacks the second, refined self-consistent run, so their difference is less sure.", "r²SCAN": 0.733, "PBEsol": 0.701, "LAK": 0.767}, {"member": "Cl in place of Ru", "note": "The clean boundary has 0.655 fΩ m² in r²SCAN. In r²SCAN and PBEsol and LAK this cell or the clean one lacks the second, refined self-consistent run, so their difference is less sure.", "r²SCAN": 2.44, "PBEsol": 2.13, "LAK": 2.72}, {"member": "Co in place of Al", "r²SCAN": 0.447, "PBEsol": 0.778, "LDA": 0.82}, {"member": "Co in place of Ru", "r²SCAN": 0.756, "PBEsol": 0.446, "LDA": 0.419}, {"member": "Cu in place of Al", "note": "The clean boundary has 0.655 fΩ m² in r²SCAN. The dilute search set a lower form aside, since the host changed in it or the guest left. In r²SCAN and PBEsol and LAK this cell or the clean one lacks the second, refined self-consistent run, so their difference is less sure.", "r²SCAN": 0.352, "PBEsol": 0.306, "LAK": 0.42}, {"member": "Cu in place of Ru", "note": "The clean boundary has 0.655 fΩ m² in r²SCAN. From its start at the searched site the grains slid by 0.5 Å, and neighbours' distances changed by up to 0.3 Å. So the boundary has changed its form, and the added resistance includes that. In r²SCAN and PBEsol and LAK this cell or the clean one lacks the second, refined self-consistent run, so their difference is less sure.", "r²SCAN": 0.739, "PBEsol": 0.763, "LAK": 0.712}, {"member": "F as an interstitial", "note": "The clean boundary has 0.655 fΩ m² in r²SCAN. In r²SCAN and PBEsol and LAK this cell or the clean one lacks the second, refined self-consistent run, so their difference is less sure.", "r²SCAN": 0.906, "PBEsol": 0.823, "LAK": 1.0}, {"member": "H as an interstitial", "note": "The clean boundary has 0.655 fΩ m² in r²SCAN.", "r²SCAN": -0.031, "PBEsol": -0.014, "LAK": -0.057}, {"member": "Mg in place of Al", "note": "The clean boundary has 0.655 fΩ m² in r²SCAN. In r²SCAN and PBEsol and LAK this cell or the clean one lacks the second, refined self-consistent run, so their difference is less sure.", "r²SCAN": 0.106, "PBEsol": 0.1, "LAK": 0.114}, {"member": "Mg in place of Ru", "note": "The clean boundary has 0.655 fΩ m² in r²SCAN. From its start at the searched site the grains slid by 0.7 Å, and neighbours' distances changed by up to 0.4 Å. So the boundary has changed its form, and the added resistance includes that. In r²SCAN and PBEsol and LAK this cell or the clean one lacks the second, refined self-consistent run, so their difference is less sure.", "r²SCAN": 1.17, "PBEsol": 1.21, "LAK": 1.12}, {"member": "Mn in place of Al", "r²SCAN": 0.338, "PBEsol": 0.494, "LDA": 0.577}, {"member": "Mn in place of Ru", "r²SCAN": 0.894, "PBEsol": 0.807, "LDA": 0.786}, {"member": "Mo in place of Al", "note": "The clean boundary has 0.655 fΩ m² in r²SCAN. In r²SCAN and PBEsol and LAK this cell or the clean one lacks the second, refined self-consistent run, so their difference is less sure.", "r²SCAN": 0.588, "PBEsol": 0.585, "LAK": 0.58}, {"member": "Mo in place of Ru", "note": "The clean boundary has 0.655 fΩ m² in r²SCAN. From its start at the searched site the grains slid by 0.4 Å, and neighbours' distances changed by up to 0.2 Å. So the boundary has changed its form, and the added resistance includes that. In r²SCAN and PBEsol and LAK this cell or the clean one lacks the second, refined self-consistent run, so their difference is less sure.", "r²SCAN": 0.758, "PBEsol": 0.704, "LAK": 0.802}, {"member": "N as an interstitial", "note": "The clean boundary has 0.655 fΩ m² in r²SCAN.", "r²SCAN": 1.41, "PBEsol": 1.26, "LAK": 1.59}, {"member": "Ni in place of Al", "note": "The clean boundary has 0.655 fΩ m² in r²SCAN. The dilute search set a lower form aside, since the host changed in it or the guest left. From its start at the searched site the grains slid by 0.5 Å, and neighbours' distances changed by up to 0.4 Å. So the boundary has changed its form, and the added resistance includes that. In r²SCAN and PBEsol and LAK this cell or the clean one lacks the second, refined self-consistent run, so their difference is less sure.", "r²SCAN": 0.645, "PBEsol": 0.565, "LAK": 0.742}, {"member": "Ni in place of Ru", "note": "The clean boundary has 0.655 fΩ m² in r²SCAN. In r²SCAN the guest hardly binds to this boundary, if at all, so it wouldn't gather there. Its site lies 1.3 Å from the plane. From its start at the searched site the grains slid by 0.4 Å, and neighbours' distances changed by up to 0.3 Å. So the boundary has changed its form, and the added resistance includes that. In r²SCAN and PBEsol and LAK this cell or the clean one lacks the second, refined self-consistent run, so their difference is less sure.", "r²SCAN": 0.494, "PBEsol": 0.531, "LAK": 0.449}, {"member": "O as an interstitial", "note": "The clean boundary has 0.655 fΩ m² in r²SCAN.", "r²SCAN": 0.632, "PBEsol": 0.556, "LAK": 0.735}, {"member": "P in place of Al", "note": "The clean boundary has 0.655 fΩ m² in r²SCAN. In r²SCAN the guest hardly binds to this boundary, if at all, so it wouldn't gather there. Its site lies 1.4 Å from the plane. In r²SCAN and PBEsol and LAK this cell or the clean one lacks the second, refined self-consistent run, so their difference is less sure.", "r²SCAN": 0.196, "PBEsol": 0.203, "LAK": 0.18}, {"member": "P in place of Ru", "note": "The clean boundary has 0.655 fΩ m² in r²SCAN. From its start at the searched site the grains slid by 1.6 Å, and neighbours' distances changed by up to 1.4 Å. So the boundary has changed its form, and the added resistance includes that. In r²SCAN and PBEsol and LAK this cell or the clean one lacks the second, refined self-consistent run, so their difference is less sure.", "r²SCAN": 1.51, "PBEsol": 1.44, "LAK": 1.57}, {"member": "Ru in place of Al", "note": "The clean boundary has 0.655 fΩ m² in r²SCAN. In r²SCAN and PBEsol and LAK this cell or the clean one lacks the second, refined self-consistent run, so their difference is less sure.", "r²SCAN": 2.17, "PBEsol": 2.09, "LAK": 2.22}, {"member": "S in place of Al", "note": "The clean boundary has 0.655 fΩ m² in r²SCAN. In r²SCAN and PBEsol and LAK this cell or the clean one lacks the second, refined self-consistent run, so their difference is less sure.", "r²SCAN": 0.301, "PBEsol": 0.314, "LAK": 0.286}, {"member": "S in place of Ru", "note": "The clean boundary has 0.655 fΩ m² in r²SCAN. From its start at the searched site the grains slid by 0.4 Å, and neighbours' distances changed by up to 0.4 Å. So the boundary has changed its form, and the added resistance includes that. In r²SCAN and PBEsol and LAK this cell or the clean one lacks the second, refined self-consistent run, so their difference is less sure.", "r²SCAN": 1.43, "PBEsol": 1.27, "LAK": 1.58}, {"member": "Si in place of Al", "note": "The clean boundary has 0.655 fΩ m² in r²SCAN. In r²SCAN the guest hardly binds to this boundary, if at all, so it wouldn't gather there. Its site lies 2.5 Å from the plane, inside a grain. In r²SCAN and PBEsol and LAK this cell or the clean one lacks the second, refined self-consistent run, so their difference is less sure.", "r²SCAN": 0.071, "PBEsol": 0.076, "LAK": 0.065}, {"member": "Si in place of Ru", "note": "The clean boundary has 0.655 fΩ m² in r²SCAN. From its start at the searched site the grains slid by 1.2 Å, and neighbours' distances changed by up to 0.7 Å. So the boundary has changed its form, and the added resistance includes that. In r²SCAN and PBEsol and LAK this cell or the clean one lacks the second, refined self-consistent run, so their difference is less sure.", "r²SCAN": 1.31, "PBEsol": 1.34, "LAK": 1.27}, {"member": "Sn in place of Al", "note": "The clean boundary has 0.655 fΩ m² in r²SCAN. The methods differ by more than twofold on what the guest adds, so its size is unsettled. In r²SCAN and PBEsol and LAK this cell or the clean one lacks the second, refined self-consistent run, so their difference is less sure.", "r²SCAN": 0.018, "PBEsol": 0.036, "LAK": -0.012}, {"member": "Sn in place of Ru", "note": "The clean boundary has 0.655 fΩ m² in r²SCAN. From its start at the searched site the grains slid by 0.7 Å, and neighbours' distances changed by up to 0.4 Å. So the boundary has changed its form, and the added resistance includes that. In r²SCAN and PBEsol and LAK this cell or the clean one lacks the second, refined self-consistent run, so their difference is less sure.", "r²SCAN": 1.18, "PBEsol": 1.21, "LAK": 1.15}, {"member": "Ta in place of Al", "note": "The clean boundary has 0.655 fΩ m² in r²SCAN. In r²SCAN and PBEsol and LAK this cell or the clean one lacks the second, refined self-consistent run, so their difference is less sure.", "r²SCAN": 0.245, "PBEsol": 0.253, "LAK": 0.225}, {"member": "Ta in place of Ru", "note": "The clean boundary has 0.655 fΩ m² in r²SCAN. From its start at the searched site the grains slid by 1.0 Å, and neighbours' distances changed by up to 0.5 Å. So the boundary has changed its form, and the added resistance includes that. In r²SCAN and PBEsol and LAK this cell or the clean one lacks the second, refined self-consistent run, so their difference is less sure.", "r²SCAN": 1.09, "PBEsol": 1.09, "LAK": 1.11}, {"member": "Ti in place of Al", "note": "The clean boundary has 0.655 fΩ m² in r²SCAN. In r²SCAN and PBEsol and LAK this cell or the clean one lacks the second, refined self-consistent run, so their difference is less sure.", "r²SCAN": 0.077, "PBEsol": 0.095, "LAK": 0.056}, {"member": "Ti in place of Ru", "note": "The clean boundary has 0.655 fΩ m² in r²SCAN. From its start at the searched site the grains slid by 0.8 Å, and neighbours' distances changed by up to 0.4 Å. So the boundary has changed its form, and the added resistance includes that. In r²SCAN and PBEsol and LAK this cell or the clean one lacks the second, refined self-consistent run, so their difference is less sure.", "r²SCAN": 1.04, "PBEsol": 1.05, "LAK": 1.04}, {"member": "W in place of Al", "note": "The clean boundary has 0.655 fΩ m² in r²SCAN. In r²SCAN and PBEsol and LAK this cell or the clean one lacks the second, refined self-consistent run, so their difference is less sure.", "r²SCAN": 0.534, "PBEsol": 0.528, "LAK": 0.526}, {"member": "W in place of Ru", "note": "The clean boundary has 0.655 fΩ m² in r²SCAN. From its start at the searched site the grains slid by 0.5 Å, and neighbours' distances changed by up to 0.2 Å. So the boundary has changed its form, and the added resistance includes that. In r²SCAN and PBEsol and LAK this cell or the clean one lacks the second, refined self-consistent run, so their difference is less sure.", "r²SCAN": 0.814, "PBEsol": 0.773, "LAK": 0.849}, {"member": "Zn in place of Al", "note": "The clean boundary has 0.655 fΩ m² in r²SCAN. In r²SCAN and PBEsol and LAK this cell or the clean one lacks the second, refined self-consistent run, so their difference is less sure.", "r²SCAN": 0.102, "PBEsol": 0.09, "LAK": 0.126}, {"member": "Zn in place of Ru", "note": "The clean boundary has 0.655 fΩ m² in r²SCAN. From its start at the searched site the grains slid by 0.7 Å, and neighbours' distances changed by up to 0.4 Å. So the boundary has changed its form, and the added resistance includes that. In r²SCAN and PBEsol and LAK this cell or the clean one lacks the second, refined self-consistent run, so their difference is less sure.", "r²SCAN": 1.01, "PBEsol": 1.03, "LAK": 1.0}], "agreement": {"margin": 0.02, "PBEsol against r²SCAN": {"on_each_member's_sign": {"agree": 38, "disagree": 0, "too_close_to_tell": 2}, "on_each_pair's_order": {"agree": 725, "disagree": 25, "too_close_to_tell": 30}, "mean_difference": -0.0238, "mean_absolute_difference_as_percent_of_the_mean_size": 8.3, "mean_absolute_difference_in_changes_between_members_as_percent_of_their_mean_size": 15.9}, "LAK against r²SCAN": {"on_each_member's_sign": {"agree": 35, "disagree": 0, "too_close_to_tell": 1}, "on_each_pair's_order": {"agree": 614, "disagree": 2, "too_close_to_tell": 14}, "mean_difference": 0.0272, "mean_absolute_difference_as_percent_of_the_mean_size": 6.2, "mean_absolute_difference_in_changes_between_members_as_percent_of_their_mean_size": 10.9}, "LDA against r²SCAN": {"on_each_member's_sign": {"agree": 4, "disagree": 0}, "on_each_pair's_order": {"agree": 3, "disagree": 3}, "mean_difference": 0.0417, "mean_absolute_difference_as_percent_of_the_mean_size": 43.4, "mean_absolute_difference_in_changes_between_members_as_percent_of_their_mean_size": 125.3}}}]}